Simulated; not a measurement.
{"formula": "BaMn2FeSi2O9", "space_group": "C2", "property": "phonon spectrum", "method": {"name": "harmonic phonons by finite displacements in r²SCAN+U", "program": "The DFT code for the forces and phonopy 4.13 for the interpolation, with our own scripts for the force constants and sums", "known_error": "In our tests of r²SCAN on magnetic insulators, mostly with a U, the highest optical frequency at Γ, without any longitudinal shift, was typically 1% from the measured one and at worst 35% (17 crystals), and the entropy, which lacks the spins' part, up to 22% too low (4)."}, "notes": ["The force constants are from frozen waves at 6 distinct wavevectors, on a superlattice that is at least 10 Å across.", "The LO–TO splitting is from Born charges and ε∞ found by perturbation theory with PBEsol+U, on the crystal as relaxed in PBEsol+U, with a U of 3.5 eV on Fe and 3.9 eV on Mn, so the longitudinal modes and the highest frequency are less sure than the rest.", "The optical frequencies at Γ are without the shift of the longitudinal modes.", "The sums over the modes are given whether or not the crystal survives to each temperature, and leave out anharmonicity, thermal expansion and the spins' part.", "The forces are those of its calculated ferrimagnetic order at 0 K.", "An instability between the calculated wavevectors could be missed, as could a weak one to a uniform strain.", "The Debye temperature is that of a Debye spectrum with the same mean frequency, and can lie far from the usual one, which rests on the sound waves.", "The dispersion's lines are in the reciprocal axes of the conventional cell, and run from Γ up to the wave that doubles the primitive cell. A point with * is interpolated, which is least sure for the lowest branches, and can make a real mode imaginary. At ζ = 0 the longitudinal modes have their shift for that direction.", "Wavevectors q are in the reciprocal axes of the conventional cell.", "The remaining notes are on the crystal's structure and ground state.", "In our tests on oxides, the gap in r²SCAN with a U missed measured ones by 0.5 eV on average, and was about as often too wide as too narrow.", "r²SCAN+U can choose the wrong magnetic order, or give one to a crystal that really has none.", "With a U, an order of the d orbitals can distort a crystal far more than it really does."], "caution": "Some of these results are doubtful; see the notes after them.", "values": {"has_imaginary_modes": null, "highest_frequency_cm-1": 1083, "optical_frequencies_at_gamma_cm-1": [63, 73, 77, 80, 93, 93, 103, 114, 121, 124, 128, 136, 144, 144, 155, 157, 168, 172, 176, 177, 179, 193, 196, 211, 215, 219, 220, 230, 241, 248, 258, 261, 272, 279, 287, 291, 294, 298, 311, 314, 318, 324, 345, 352, 361, 364, 385, 387, 393, 398, 420, 424, 436, 437, 439, 445, 457, 458, 465, 474, 482, 511, 512, 523, 529, 546, 555, 556, 572, 618, 643, 673, 676, 855, 870, 916, 929, 929, 935, 941, 954, 957, 959, 992, 1019, 1059, 1060], "highest_longitudinal_frequency_at_gamma_cm-1": 1081, "frequencies_at_zone_boundary_cm-1": {"q = (1, 0, 0)": [20, 42, 46, 55, 65, 74, 87, 92, 98, 98, 103, 115, 122, 130, 136, 140, 145, 153, 156, 170, 172, 177, 180, 180, 197, 209, 212, 214, 219, 224, 235, 243, 251, 256, 265, 269, 279, 290, 293, 300, 305, 309, 316, 320, 331, 343, 354, 361, 364, 381, 390, 393, 400, 409, 434, 436, 438, 440, 448, 456, 458, 466, 468, 485, 509, 520, 528, 528, 550, 552, 572, 574, 636, 643, 672, 679, 855, 870, 924, 930, 931, 946, 946, 956, 959, 960, 1014, 1021, 1058, 1062], "q = (0, 0, 1/2)": [32, 81, 84, 85, 92, 98, 99, 103, 105, 112, 125, 130, 143, 148, 152, 154, 156, 173, 179, 182, 188, 192, 202, 206, 218, 220, 224, 228, 230, 233, 235, 239, 240, 247, 250, 251, 266, 275, 278, 287, 297, 308, 316, 317, 332, 339, 343, 356, 368, 392, 409, 412, 415, 419, 420, 424, 429, 447, 454, 461, 466, 480, 499, 500, 504, 508, 525, 536, 550, 564, 571, 587, 600, 645, 670, 671, 842, 852, 911, 923, 930, 941, 950, 962, 962, 971, 1051, 1053, 1057, 1058], "q = (1, 0, 1/2)": [43, 74, 77, 84, 93, 96, 96, 101, 105, 112, 131, 135, 145, 148, 152, 155, 157, 177, 179, 180, 190, 193, 206, 211, 214, 217, 225, 229, 231, 232, 233, 238, 239, 243, 250, 251, 267, 275, 282, 287, 298, 305, 318, 318, 333, 339, 341, 354, 363, 392, 408, 411, 416, 421, 422, 425, 429, 446, 454, 459, 467, 482, 493, 499, 508, 509, 526, 543, 548, 557, 569, 587, 602, 646, 669, 671, 842, 852, 911, 922, 930, 940, 950, 962, 962, 971, 1051, 1054, 1057, 1058], "q = (1/2, 1/2, 0)": [46, 64, 67, 69, 75, 90, 94, 98, 106, 112, 118, 120, 131, 135, 142, 143, 146, 156, 164, 173, 177, 181, 185, 189, 199, 200, 212, 215, 220, 223, 233, 238, 248, 249, 256, 261, 264, 267, 292, 300, 303, 308, 316, 320, 336, 352, 354, 357, 364, 379, 390, 397, 399, 407, 418, 430, 435, 445, 459, 465, 497, 500, 503, 506, 517, 519, 527, 535, 540, 551, 556, 576, 618, 642, 655, 658, 861, 894, 920, 931, 932, 937, 954, 957, 958, 984, 987, 994, 1071, 1081], "q = (1/2, 1/2, 1/2)": [70, 78, 80, 82, 90, 97, 102, 105, 110, 112, 115, 127, 136, 137, 143, 149, 154, 163, 166, 178, 181, 191, 194, 196, 201, 213, 224, 227, 231, 237, 238, 249, 259, 262, 267, 272, 282, 292, 297, 300, 304, 312, 316, 318, 328, 334, 335, 348, 353, 366, 393, 405, 411, 414, 418, 422, 441, 443, 460, 483, 496, 501, 507, 507, 509, 520, 534, 540, 544, 548, 562, 582, 601, 642, 645, 646, 852, 864, 911, 923, 928, 936, 950, 956, 970, 971, 1038, 1039, 1065, 1068]}, "dispersion_cm-1": {"(ζ, 0, 0)": {"ζ = 0": [0, 0, 0, 65, 73, 78, 80, 93, 93, 103, 114, 121, 128, 133, 138, 144, 147, 155, 157, 168, 172, 177, 179, 182, 193, 197, 211, 216, 220, 220, 230, 247, 248, 259, 267, 273, 279, 287, 294, 294, 306, 311, 314, 318, 332, 347, 352, 361, 364, 385, 387, 393, 398, 422, 424, 437, 437, 439, 445, 457, 458, 465, 475, 482, 512, 516, 528, 529, 546, 555, 572, 573, 634, 643, 673, 677, 855, 870, 927, 929, 933, 941, 950, 954, 957, 959, 1012, 1019, 1059, 1060], "ζ = 1/2*": [17, 24, 44, 54, 68, 70, 84, 90, 96, 103, 115, 121, 125, 130, 135, 142, 145, 153, 157, 171, 171, 176, 179, 181, 197, 204, 211, 215, 219, 225, 231, 245, 249, 258, 266, 270, 279, 288, 292, 298, 306, 310, 315, 319, 331, 345, 353, 361, 364, 382, 389, 393, 399, 414, 431, 437, 437, 439, 446, 457, 458, 465, 471, 484, 510, 518, 527, 529, 547, 554, 572, 574, 635, 643, 672, 678, 855, 870, 926, 930, 932, 944, 948, 956, 958, 959, 1013, 1020, 1059, 1061], "ζ = 1": [20, 42, 46, 55, 65, 74, 87, 92, 98, 98, 103, 115, 122, 130, 136, 140, 145, 153, 156, 170, 172, 177, 180, 180, 197, 209, 212, 214, 219, 224, 235, 243, 251, 256, 265, 269, 279, 290, 293, 300, 305, 309, 316, 320, 331, 343, 354, 361, 364, 381, 390, 393, 400, 409, 434, 436, 438, 440, 448, 456, 458, 466, 468, 485, 509, 520, 528, 528, 550, 552, 572, 574, 636, 643, 672, 679, 855, 870, 924, 930, 931, 946, 946, 956, 959, 960, 1014, 1021, 1058, 1062]}, "(0, ζ, 0)": {"ζ = 0": [0, 0, 0, 63, 76, 77, 81, 93, 94, 103, 114, 121, 124, 136, 138, 144, 144, 155, 167, 171, 172, 176, 177, 181, 193, 196, 215, 216, 219, 221, 230, 241, 251, 258, 261, 272, 279, 291, 291, 299, 308, 311, 314, 318, 324, 345, 361, 363, 366, 386, 387, 398, 401, 420, 425, 436, 439, 443, 456, 458, 464, 474, 481, 482, 511, 523, 526, 545, 546, 556, 557, 572, 618, 646, 673, 676, 855, 888, 916, 929, 929, 935, 945, 957, 958, 970, 992, 1020, 1059, 1081], "ζ = 1/2*": [43, 64, 67, 72, 73, 91, 93, 99, 106, 113, 117, 120, 131, 135, 142, 143, 146, 156, 165, 173, 177, 181, 185, 189, 199, 199, 212, 215, 220, 223, 233, 237, 247, 248, 259, 259, 265, 266, 292, 300, 303, 308, 316, 320, 336, 352, 354, 357, 364, 379, 390, 397, 400, 407, 418, 429, 436, 444, 457, 466, 495, 500, 506, 507, 517, 519, 525, 536, 540, 551, 556, 577, 618, 642, 655, 658, 861, 894, 919, 931, 932, 938, 954, 957, 958, 984, 987, 994, 1071, 1081], "ζ = 1": [20, 42, 46, 55, 65, 74, 87, 92, 98, 98, 103, 115, 122, 130, 136, 140, 145, 153, 156, 170, 172, 177, 180, 180, 197, 209, 212, 214, 219, 224, 235, 243, 251, 256, 265, 269, 279, 290, 293, 300, 305, 309, 316, 320, 331, 343, 354, 361, 364, 381, 390, 393, 400, 409, 434, 436, 438, 440, 448, 456, 458, 466, 468, 485, 509, 520, 528, 528, 550, 552, 572, 574, 636, 643, 672, 679, 855, 870, 924, 930, 931, 946, 946, 956, 959, 960, 1014, 1021, 1058, 1062]}, "(0, 0, ζ)": {"ζ = 0": [0, 0, 0, 63, 73, 78, 80, 93, 93, 103, 117, 121, 124, 128, 137, 144, 146, 155, 157, 168, 173, 176, 177, 179, 193, 196, 211, 216, 220, 220, 230, 241, 248, 258, 262, 273, 279, 287, 292, 294, 299, 314, 318, 324, 332, 349, 352, 363, 364, 385, 393, 395, 420, 424, 435, 437, 439, 445, 453, 457, 458, 465, 475, 482, 512, 517, 529, 531, 547, 555, 567, 572, 618, 643, 673, 676, 855, 870, 916, 929, 930, 936, 941, 954, 959, 992, 1019, 1024, 1059, 1060], "ζ = 1/4*": [44, 47, 61, 84, 89, 92, 95, 99, 104, 115, 117, 121, 135, 151, 153, 159, 163, 166, 169, 175, 179, 183, 188, 190, 192, 193, 207, 212, 219, 228, 233, 237, 251, 255, 257, 265, 274, 278, 289, 294, 299, 306, 313, 326, 329, 338, 347, 358, 369, 392, 400, 404, 416, 422, 426, 433, 437, 442, 455, 462, 466, 476, 480, 485, 509, 512, 523, 540, 550, 558, 570, 577, 608, 644, 670, 674, 848, 860, 912, 923, 934, 943, 950, 953, 958, 989, 1020, 1048, 1058, 1060], "ζ = 1/2": [32, 81, 84, 85, 92, 98, 99, 103, 105, 112, 125, 130, 143, 148, 152, 154, 156, 173, 179, 182, 188, 192, 202, 206, 218, 220, 224, 228, 230, 233, 235, 239, 240, 247, 250, 251, 266, 275, 278, 287, 297, 308, 316, 317, 332, 339, 343, 356, 368, 392, 409, 412, 415, 419, 420, 424, 429, 447, 454, 461, 466, 480, 499, 500, 504, 508, 525, 536, 550, 564, 571, 587, 600, 645, 670, 671, 842, 852, 911, 923, 930, 941, 950, 962, 962, 971, 1051, 1053, 1057, 1058]}}, "density_of_states": {"bin_width_cm-1": 100, "percent_of_modes": [8, 19, 18, 12, 13, 10, 4, 0, 2, 9, 4]}, "mean_frequency_cm-1": 411, "mean_frequency_by_element_cm-1": {"Ba": 106, "Mn": 208, "Fe": 272, "Si": 594, "O": 464}, "debye_temperature_of_the_mean_frequency_K": 788, "widest_gap_cm-1": 163, "branch_groups": [{"branches": 72, "range_cm-1": [0, 587], "kinetic_energy_percent": {"O": 58, "Mn": 17}}, {"branches": 4, "range_cm-1": [600, 679], "kinetic_energy_percent": {"O": 65, "Si": 28}}, {"branches": 2, "range_cm-1": [842, 894], "kinetic_energy_percent": {"O": 86, "Si": 14}}, {"branches": 12, "range_cm-1": [911, 1083], "kinetic_energy_percent": {"O": 66, "Si": 34}}], "zero_point_energy_meV_per_atom": 76.4, "vibrational_free_energy_meV_per_atom": {"50 K": 76, "100 K": 75, "200 K": 66, "298 K": 50, "600 K": -33, "1000 K": -196}, "vibrational_entropy_J_per_K_mol_atoms": {"50 K": 1.3, "100 K": 4.8, "200 K": 12.3, "298 K": 18.8, "600 K": 33.0, "1000 K": 44.9}, "isochoric_heat_capacity_J_per_K_mol_atoms": {"50 K": 2.9, "100 K": 7.6, "200 K": 14.2, "298 K": 17.9, "600 K": 22.4, "1000 K": 23.9}, "isochoric_specific_heat_at_298_K_J_per_g_K": 0.534, "mean_on_site_force_constant_N_per_m": {"Ba": 109, "Mn": 184, "Fe": 305, "Si": 748, "O": 273}, "rms_displacement_along_one_axis_at_298_K_Å": null, "rms_displacement_along_one_axis_at_0_K_Å": null, "rms_displacement_by_axis_at_298_K_Å": null}, "structure": {"cell": {"a": 20.264, "b": 6.947, "c": 5.396, "beta": 96.05}, "sites": [["Ba", "4c", 0.2188, 0, 0.2377], ["Mn", "2a", 0, 0.251, 0], ["Mn", "2a", 0, 0.7813, 0], ["Mn", "2b", 0, 0.0321, 0.5], ["Mn", "2b", 0, 0.5109, 0.5], ["Fe", "4c", 0.1407, 0.4959, 0.2068], ["Si", "4c", 0.134, 0.7786, 0.7036], ["Si", "4c", 0.1392, 0.2313, 0.703], ["O", "4c", 0.042, 0.04, 0.203], ["O", "4c", 0.0483, 0.4794, 0.1793], ["O", "4c", 0.0533, 0.7738, 0.6735], ["O", "4c", 0.0592, 0.2565, 0.671], ["O", "4c", 0.1601, 0.0028, 0.713], ["O", "4c", 0.166, 0.6908, 0.4678], ["O", "4c", 0.1658, 0.6924, 0.9667], ["O", "4c", 0.1731, 0.3122, 0.9665], ["O", "4c", 0.1752, 0.3126, 0.4718]], "relaxed_in": "r²SCAN+U (U = 1.7 eV on Mn and 2.5 eV on Fe)", "starting_structure": "a calculated one from the Alexandria database"}, "ground_state": {"method": "r²SCAN+U", "program": "dft", "energy_above_hull_meV_per_atom": 12, "magnetic_order": "ferrimagnetic"}, "notes_on_the_results": {"notes": ["The zone's boundary is listed only where a wave doubles the cell. The softest mode there has 47% of its kinetic energy on O, 23% on Ba and 19% on Si, and moves the atoms mostly along b. O moves furthest.", "A mode at Γ or on the zone's boundary is too soft, beside the calculation's noise, to be sure of its frequency or that it's real, so the displacements are unsettled and may be far off, and the sums at 50 to 200 K are less sure than the rest.", "Its d or f orbitals are ordered, and how its modes split depends on which of their states the search found.", "The remaining notes are on the crystal's structure and ground state.", "The crystal's relaxation began in space group C2/m with 30 atoms in the primitive cell, and didn't keep that symmetry."]}, "run_times": {"this_property": ["r²SCAN+U single point, 415 runs (spin-polarised): from 27 s (30 atoms, 72 k-points) to 6.1 min (60 atoms, 36 k-points) on 16 vCPUs, summing to 14 h.", "PBEsol+U single point, 2 runs (30 atoms, 30 k-points, spin-polarised): 24 to 89 s each on 4 vCPUs.", "PBEsol+U single point, 2 runs (30 atoms, 120 k-points, spin-polarised): 40 to 88 s each on 16 vCPUs (Intel Xeon).", "PBEsol+U search for the lowest filling of the orbitals (30 atoms, 9 k-points, spin-polarised, light settings): 51 s on 4 vCPUs (Intel Xeon).", "PBEsol+U relaxation (30 atoms, 48 k-points, spin-polarised, 6 steps): 44 s on 16 vCPUs (AMD EPYC).", "PBEsol+U single point with band energies, 2 runs (30 atoms, 120 k-points, spin-polarised): 92 s (bands at 125 k-points) and 1.7 min (bands at 66 k-points) on 16 vCPUs (Intel Xeon).", "PBEsol+U DFPT permittivity and Born charges with their ground state (30 atoms, 75 k-points, further k-points of its own for the field's response, spin-polarised): 4.3 min on 16 vCPUs (Intel Xeon).", "phonopy, phonon spectrum and thermal properties from given force constants (30 atoms): 12 s on 4 vCPUs (AMD EPYC).", "phonopy, phonon density of states from given force constants (30 atoms): 5 s on 4 vCPUs (AMD EPYC).", "phonopy, phonon dispersion from given force constants (30 atoms): 2 s on 4 vCPUs (AMD EPYC).", "Together these used 228 vCPU-hours."]}}